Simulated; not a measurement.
{"formula": "Cs2AgHgBr5", "space_group": "Cmc2_1", "property": "relaxed structure and formation energy", "method": {"name": "r²SCAN+rVV10", "program": "dft"}, "notes": ["A learned potential took the relaxation's first steps, and DFT finished it. No distortion of lower symmetry was looked for, except any that an order of spins or orbitals brings, so the crystal may be unstable against one.", "The values with spin–orbit coupling rest on a further run, with no atom moved. All the others leave it out.", "The hull is built from a list of measured and predicted phases of these elements, in the same method. Most of those were relaxed by a learned potential and then loosely by DFT, which in a few left the potential's cell as it was.", "In our tests the cohesive energies of 22 transition metals missed by 0.4 eV per atom on average, and a compound carries its elements' errors in proportion.", "A label such as Cs1 counts that element's sites, in the structure's order.", "The formation energy is relative to bcc Cs, fcc Ag, solid Hg and solid Br₂.", "Our list of phases has no other structure of this formula, so none was compared.", "r²SCAN+rVV10 puts Cu's and Ag's filled d levels too high, so such a compound's gap is typically 1 to 2 eV too narrow, and can close."], "structure": {"cell": {"a": 4.55, "b": 20.421, "c": 13.927}, "sites": [["Cs", "4a", 0, 0.1178, 0], ["Cs", "4a", 0, 0.1318, 0.392], ["Ag", "4a", 0, 0.4365, 0.2683], ["Hg", "4a", 0, 0.2098, 0.6802], ["Br", "4a", 0, 0.077, 0.6643], ["Br", "4a", 0, 0.2884, 0.0495], ["Br", "4a", 0, 0.3043, 0.3246], ["Br", "4a", 0, 0.3385, 0.6953], ["Br", "4a", 0, 0.496, 0.9261]], "relaxed_in": "r²SCAN+rVV10", "before_relaxation": {"source": "a calculated one from the Alexandria database", "space_group": "Cmc2_1", "cell": {"a": 4.64, "b": 21.095, "c": 14.608}, "sites": [["Cs", "4a", 0, 0.1221, 0], ["Cs", "4a", 0, 0.1306, 0.3958], ["Ag", "4a", 0, 0.4307, 0.2762], ["Hg", "4a", 0, 0.2128, 0.683], ["Br", "4a", 0, 0.0829, 0.6772], ["Br", "4a", 0, 0.2894, 0.0542], ["Br", "4a", 0, 0.3007, 0.3252], ["Br", "4a", 0, 0.3385, 0.6969], ["Br", "4a", 0, 0.4994, 0.9241]]}}, "values": {"formation_energy_eV_per_atom": -1.183, "energy_above_hull_meV_per_atom": 33, "cohesive_energy_eV_per_atom": 2.61, "band_gap_eV": 1.87, "gap_is_direct": true, "least_direct_gap_eV": 1.87, "density_g_per_cm3": 5.0, "volume_Å3_per_atom": 35.94, "magnetic_order": "none", "formation_energy_with_spin_orbit_eV_per_atom": -1.178, "band_gap_with_spin_orbit_eV": 1.85, "least_direct_gap_with_spin_orbit_eV": 1.85, "dimensions_of_bonding": 3, "is_polar": true, "nearest_neighbours_Å": {"Ag–Br": 2.59, "Hg–Br": 2.64, "Cs–Br": 3.5}, "neighbours": {"Cs1": "7 Br at 3.52 to 3.70 Å", "Cs2": "8 Br at 3.50 to 3.95 Å", "Ag": "4 Br (1 at 2.59, 2 at 2.71 and 1 at 2.81 Å) [AgBr₄, with angles of 93, 106, 114 and 120°]", "Hg": "6 Br at 2.64 to 3.05 Å [HgBr₆ octahedron, uneven bonds, angles 80 to 103°]", "Br1": "2 Ag at 2.71 Å, 1 Hg at 2.72 Å and 1 Cs at 3.95 Å", "Br2": "2 Hg at 2.91 Å (103° apart) and 3 Cs at 3.55 Å", "Br3": "1 Ag at 2.81 Å, 2 Hg at 3.05 Å and 3 Cs (1 at 3.65 and 2 at 3.70 Å)", "Br4": "1 Hg at 2.64 Å and 4 Cs (2 at 3.61 and 2 at 3.66 Å)", "Br5": "1 Ag at 2.59 Å and 4 Cs (2 at 3.50 and 2 at 3.52 Å)"}, "shortest_distances_of_other_pairs_Å": {"Ag–Hg": 3.95}, "lowest_mixture_of_other_formulas": [{"formula": "CsHgBr3", "space_group": "C2/c", "share_of_atoms": 0.556, "formation_energy_eV_per_atom": -1.186, "structure_is_from": "the Materials Project"}, {"formula": "CsAgBr2", "space_group": "Cmcm", "share_of_atoms": 0.444, "formation_energy_eV_per_atom": -1.254, "structure_is_from": "the Materials Project"}], "energy_above_that_mixture_meV_per_atom": 33}, "notes_on_the_results": {"notes": ["Through its 4 Br, Ag shares edges with 2 Hg, and corners with 2 Ag (Ag–Br–Ag 114°). Through its 6 Br, Hg shares edges with 2 Ag and 2 Hg. That count leaves out Cs.", "No moments survive from a start with parallel spins.", "The band gap is direct, at Γ. The valence bands are as high at the zone-boundary point k = (0, 1, 0), to within 0.01 eV. Here k is in the reciprocal axes of the conventional cell."], "on_the_method": {"known_error": "On compounds with a large volume per atom in our tests, it missed measured formation enthalpies by 0.06 eV per atom and volumes by 1.7% on average. Its competing phases and elements may have used any of our builds. Put on one zero, their energies agreed within 0.13 meV per atom in nine of ten, but about one magnetic run in fifty ended in another state."}}, "run_times": {"relaxation_and_ground_state": ["The learned potential PET-MAD, first guess at the structure, which DFT may not use (18 atoms): 12 s on 4 vCPUs (AMD EPYC).", "r²SCAN+rVV10 single point, 2 runs (18 atoms): 29 s (10 k-points) and 65 s (20 k-points, spin-polarised) on 4 vCPUs (Intel Xeon).", "r²SCAN+rVV10 relaxation, 2 runs (18 atoms): 27 s (81 k-points, 2 steps) and 29 s (20 k-points, 8 steps) on 16 vCPUs (Intel Xeon).", "r²SCAN+rVV10 single point with band energies, 2 runs (18 atoms, 20 k-points): 17 s (bands at 9 k-points) and 19 s (bands at 27 k-points) on 16 vCPUs (Intel Xeon).", "r²SCAN+rVV10+SOC single point with band energies (18 atoms, 10 k-points, bands at 9 k-points): 45 s on 16 vCPUs (Intel Xeon).", "Together these used 44 vCPU-minutes."]}}